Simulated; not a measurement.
{"formula": "Pb4(BO3)2(SO4)", "space_group": "P2_1/c", "property": "the gap in a hybrid whose exact exchange follows the crystal's screening at every distance", "method": {"name": "a range-separated dielectric-dependent hybrid, starting from the crystal as relaxed in r²SCAN", "program": "dft", "run_in": "DD-RSH-CAM with spin–orbit coupling", "in_general": "DD-RSH-CAM (Chen et al., 2018, Phys. Rev. Materials 2, 073803) has full exact exchange at short range, and at long range a share 1/ε∞, by r²SCAN. Elements beyond Ni bring spin–orbit coupling, except beside some lanthanides. Zero-point motion is omitted. On 37 semiconductors without O or Cu, at measured cells, its mean error was 0.16 eV, and plain HSE06's 0.22. Many oxides' gaps are 0.5 to 1 eV too wide. The DFT code gives the permittivity, the screening and the levels. Our own scripts fit the range, and find the band edges, taking levels between the k-mesh's points from a like hybrid of shorter range."}, "notes": ["The DFT code calculated the crystal as relaxed in r²SCAN, with no atom moved, and made its orbitals self-consistent in the dielectric-dependent hybrid DD-RSH-CAM. Here its share of exact exchange falls from 100% at short range to 25.3% at long range, and the rest is PBE's. The share is half way down when two electrons are 0.37 Å apart."], "structure": {"cell": {"a": 6.983, "b": 15.913, "c": 9.572, "beta": 109.64}, "sites": [["Pb", "4e", 0.0023, 0.1816, 0.4241], ["Pb", "4e", 0.138, 0.062, 0.7944], ["Pb", "4e", 0.35, 0.0682, 0.2014], ["Pb", "4e", 0.4535, 0.6718, 0.9118], ["B", "4e", 0.2044, 0.2447, 0.2267], ["B", "4e", 0.267, 0.5025, 1.0003], ["S", "4e", 0.289, 0.6326, 0.5109], ["O", "4e", 0.0594, 0.2015, 0.7439], ["O", "4e", 0.0925, 0.5961, 0.5051], ["O", "4e", 0.1819, 0.5095, 0.8475], ["O", "4e", 0.2316, 0.0676, 0.5736], ["O", "4e", 0.257, 0.2445, 0.1014], ["O", "4e", 0.2835, 0.1828, 0.3337], ["O", "4e", 0.2983, 0.7236, 0.5514], ["O", "4e", 0.3173, 0.624, 0.3649], ["O", "4e", 0.3904, 0.5667, 0.0764], ["O", "4e", 0.4569, 0.5898, 0.6287]], "relaxed_in": "r²SCAN", "starting_structure": "a measured one from the Crystallography Open Database"}, "values": {"band_gap_by_DD-RSH-CAM_in_eV": 5.04, "excess_of_the_least_direct_gap_over_the_band_gap_by_DD-RSH-CAM_in_eV": 0.22, "electronic_permittivity_by_r²SCAN": 3.95, "inverse_range_of_the_screening_in_Å⁻¹": 1.29}, "notes_on_the_results": {"notes": ["The share at long range is the inverse of the electronic permittivity, which by perturbation theory in r²SCAN is 3.95, the mean of the principal values 3.80, 3.92 and 4.14.", "The inverse range, μ = 1.29 Å⁻¹, is fitted to the screening, as calculated at 2264 wavevectors in the random-phase approximation on r²SCAN's bands.", "Band gap in DD-RSH-CAM, with spin–orbit coupling: 5.04 eV, indirect, from the zone-boundary point k = (0, 0.5, 0.5) to Γ. The least direct gap is 5.27 eV, at Γ. Without the coupling the band gap is 5.27 eV. Here k is in the reciprocal axes of the conventional cell."]}, "run_times": {"this_calculation": ["r²SCAN DFPT permittivity and Born charges with their ground state (68 atoms, 12 k-points, further k-points of its own for the field's response): 3.0 min on 16 vCPUs (Intel Xeon).", "RPA@r²SCAN dielectric matrix at one q-point with its ground state (68 atoms, 2 k-points, 4,179 empty bands, 100 eV screening cutoff): 14 min on 16 vCPUs (Intel Xeon).", "DD-RSH-CAM single point (68 atoms, 6 k-points): 3.1 min on 32 vCPUs (AMD EPYC).", "DD-RSH-CAM's screened stand-in single point with band energies (68 atoms, 6 k-points, bands at 6 k-points): 15 min on 32 vCPUs (Intel Xeon).", "r²SCAN+SOC single point with band energies (68 atoms, 8 k-points, with a search for the band edges over many further k-points): 2.2 min on 16 vCPUs (Intel Xeon).", "DD-RSH-CAM+SOC single point (68 atoms, 6 k-points): 9.2 h on 32 vCPUs (Intel Xeon).", "Together these used 308 vCPU-hours."]}}